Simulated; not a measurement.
{"formula": "MgCr2Ge4O12", "space_group": "C2", "property": "orbital make-up of the electronic states", "method": {"name": "r²SCAN+U (U = 1 eV on Cr), with Löwdin's projections of the states", "program": "our DFT code", "known_error": "In our tests on eleven compounds of Cr to Ni, VASP's U, which acts on other orbitals than our DFT code's, gave the d states 1 to 9 points more of the valence edge, in one made the lowest empty state another band's, and moved the d states' centre up by up to 0.4 eV and the anion's p down by up to 0.6 in the five where those were compared, while another choice of orbitals often changes a share by 10 to 60% of itself."}, "notes": ["Our DFT code projects the states on free atoms' orbitals, made orthogonal by Löwdin's method, and our own script averages over energy, so counts and shares are approximate.", "A shell's centre is the mean energy of the middle 80% of its filled states, over all its element's atoms, and its marks are the means around their 10% and 90% points. Its count includes its share of the bonds, so a formally empty shell has one too.", "What a shell has below the lowest energy that is counted, as in the 2s bands of N, O and F, is left out, so its count can be short.", "Energies are from the valence-band top, and states are counted down to −12 eV, or −17 for Ge 4s. A shell may have gaps between its marks, so its centre is a mean and needn't be a level. Weight in a distant band can pull a mark far out, and the centre too.", "The U lowers the filled states of the shell that it acts on and raises the empty ones, so these figures depend on its size.", "The shares of the highest filled and the lowest empty state are means over any states that are degenerate with them. Those within 0.3 eV can differ, since a flatter band nearby can outweigh that state.", "The rest of the states lies in shells that aren't named, such as most elements' outer s, or in no orbital, as between the atoms. Most metals' empty p shells aren't projected on, so their neighbours' counts and shares take in part of that weight.", "The remaining notes are on the crystal's structure and ground state.", "In our tests on oxides, the gap in r²SCAN with a U missed measured ones by 0.5 eV on average, and was about as often too wide as too narrow.", "r²SCAN+U can choose the wrong magnetic order, or give one to a crystal that really has none."], "caution": "The crystal's structure or ground state is in some doubt; see the notes after the results.", "structure": {"cell": {"a": 10.26, "b": 8.688, "c": 5.431, "beta": 112.46}, "sites": [["Mg", "2a", 0, -0.0005, 0], ["Cr", "2a", 0, 0.6341, 0], ["Cr", "2b", 0, 0.8098, 0.5], ["Ge", "4c", 0.2046, 0.3208, 0.985], ["Ge", "4c", 0.2143, 0.1266, 0.5056], ["O", "4c", 0.1028, 0.6445, 0.3939], ["O", "4c", 0.1076, 0.8158, 0.8995], ["O", "4c", 0.1187, 0.9572, 0.4131], ["O", "4c", 0.139, 0.2563, 0.6584], ["O", "4c", 0.1444, 0.1851, 0.1588], ["O", "4c", 0.1578, 0.5057, 0.0254]], "relaxed_in": "r²SCAN+U (U = 1 eV on Cr)", "starting_structure": "a calculated one from the Materials Project"}, "values": {"filled_shells": {"Cr 3d": {"electrons_per_atom": 4.0, "centre_eV": -2.23, "lower_mark_eV": -5.5, "upper_mark_eV": -0.3}, "Ge 4s": {"electrons_per_atom": 0.5, "centre_eV": -8.33, "lower_mark_eV": -9.5, "upper_mark_eV": -5.4}, "Ge 4p": {"electrons_per_atom": 1.0, "centre_eV": -5.19, "lower_mark_eV": -6.8, "upper_mark_eV": -2.8}, "O 2p": {"electrons_per_atom": 5.1, "centre_eV": -3.53, "lower_mark_eV": -6.7, "upper_mark_eV": -1.5}}, "shares_within_0.3_eV_of_the_valence_band_top_percent": {"Cr 3d": 53, "O 2p": 41, "Ge 4p": 2, "the rest": 3}, "shares_within_0.3_eV_of_the_conduction_band_bottom_percent": {"Cr 3d": 69, "O 2p": 13, "Ge 4p": 3, "Ge 4s": 2, "the rest": 13}, "shares_of_the_highest_filled_state_percent": {"Cr 3d": 53, "O 2p": 42, "Ge 4p": 1, "the rest": 4}, "shares_of_the_lowest_empty_state_percent": {"Cr 3d": 72, "O 2p": 11, "Ge 4p": 3, "Ge 4s": 2, "the rest": 13}, "other_spins_edge_below_the_valence_band_top_eV": 1.1, "other_spins_edge_above_the_conduction_band_bottom_eV": 0.42, "top_and_bottom_have_opposite_spins": false}, "ground_state": {"method": "r²SCAN+U", "program": "our DFT code", "energy_above_hull_meV_per_atom": 59, "magnetic_order": "ferromagnetic", "kind_of_order_is_decided_in_this_method": false}, "notes_on_the_results": {"notes": ["The remaining notes are on the crystal's structure and ground state.", "The magnetic order is undecided, since the lowest states are too close to rank with confidence.", "The gap depends on the order: in r²SCAN+U and on the same k-points, another state, with opposed spins and no net moment, has a gap that is 0.12 eV wider."]}, "run_times": {"this_property": ["Our DFT code, r²SCAN+U single point with density of states (19 atoms, 80 k-points, 891-point k-mesh for the density of states, spin-polarised): 2.3 min on 16 vCPUs (AMD EPYC)."]}}